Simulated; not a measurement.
{"formula": "RbNaAl2Br8", "space_group": "R-3", "property": "effective masses", "method": {"name": "r²SCAN+rVV10 without spin–orbit coupling or phonons, as the bare bands' conductivity masses, averaged over each edge's carriers at 300 K", "program": "The DFT code and BoltzTraP2 26.3.1", "known_error": "We have no test on bands as narrow as its holes', whose masses depend strongly on the functional, and whose real carriers often hop as small polarons, while in our tests the electrons' masses of 12 semiconductors were 8% off HSE06's."}, "notes": ["A carrier's mass is the harmonic mean over directions.", "The distance to the next band is the least at one k-point, among the states within 0.1 eV of the edge.", "Coordinates of k are in the reciprocal axes of the conventional cell.", "The remaining notes are on the crystal's structure and ground state.", "The gap of a halide in r²SCAN+rVV10 is typically 25 to 35% too narrow, by our tests."], "caution": "Some of these results are doubtful; see the notes after them.", "values": {"electron_mass_mₑ": 0.37, "electron_masses_by_direction_mₑ": {"in the ab plane": 0.35, "along c": 0.4}, "electron_density_of_states_mass_mₑ": 0.36, "effective_density_of_conduction_states_at_300_K_per_cm3": 5.4e+18, "conduction_bottom_at": "Γ", "distance_to_the_next_conduction_band_eV": 1.08, "hole_mass_mₑ": 8.7, "hole_masses_by_direction_mₑ": {"in the ab plane": 11, "along c": 6.5}, "hole_density_of_states_mass_mₑ": 17, "effective_density_of_valence_states_at_300_K_per_cm3": 1.7e+21, "valence_top_at": "near k = (0.19, 0.35, 1.14)", "distance_to_the_next_valence_band_eV": 0.0}, "structure": {"cell": {"a": 6.745, "c": 28.759}, "sites": [["Rb", "3a", 0, 0, 0], ["Na", "3b", 0, 0, 0.5], ["Al", "6c", 0, 0, 0.2521], ["Br", "6c", 0, 0, 0.3322], ["Br", "18f", -0.0032, 0.3535, 0.4398]], "relaxed_in": "r²SCAN+rVV10", "starting_structure": "a calculated one from the Alexandria database"}, "ground_state": {"method": "r²SCAN+rVV10", "program": "dft", "energy_above_hull_meV_per_atom": 0, "magnetic_order": "none"}, "notes_on_the_results": {"notes": ["With spin–orbit coupling the valence top is at Γ, so the holes' masses may differ from these."]}, "run_times": {"this_property": ["r²SCAN+rVV10 single point with band energies, 6 runs (12 atoms, 32 k-points): from 4 s (bands at 28 k-points) to 13 s (bands at 320 k-points) on 16 vCPUs, summing to 57 s.", "r²SCAN+rVV10 single point with band energies (12 atoms, 32 k-points, bands at 1 k-point): 10 s on 4 vCPUs (Intel Xeon).", "BoltzTraP2, band interpolation and Boltzmann transport (12 atoms, 8 bands, 563 irreducible k-points): 18 s on 4 vCPUs (Intel Xeon).", "Together these used 17 vCPU-minutes."]}}